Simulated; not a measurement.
{"formula": "CaY2S4", "space_group": "Pnma", "property": "band gap", "method": {"name": "HSE06, without phonons or spin–orbit coupling, but for the values that name the coupling", "program": "dft", "known_error": "In our tests on 150 semiconductors to which it gave 1 to 4 eV, HSE06 missed the measured gap by 0.3 eV on average, and was up to about 1 eV too narrow in ionic ones."}, "caution": "The crystal's structure or ground state is in some doubt; see the notes after the results.", "structure": {"cell": {"a": 12.997, "b": 3.898, "c": 13.133}, "sites": [["Ca", "4c", 0.1298, 0.25, 0.0819], ["Y", "4c", 0.3541, 0.25, 0.2967], ["Y", "4c", 0.3917, 0.25, 0.9168], ["S", "4c", 0.0288, 0.25, 0.8824], ["S", "4c", 0.2442, 0.25, 0.4744], ["S", "4c", 0.2821, 0.25, 0.737], ["S", "4c", 0.4672, 0.25, 0.1173]], "relaxed_in": "r²SCAN", "starting_structure": "a calculated one from the Materials Project"}, "values": {"band_gap_eV": 2.46, "gap_type": "direct", "valence_top_at": "Γ", "conduction_bottom_at": "Γ", "least_direct_gap_eV": 2.46, "band_gap_with_spin_orbit_eV": 2.45}, "ground_state": {"method": "r²SCAN", "program": "dft", "energy_above_hull_meV_per_atom": 0, "band_gap_eV": 1.93, "magnetic_order": "none"}, "notes_on_the_results": {"notes": ["The gap with spin–orbit coupling is HSE06's, less the 0.01 eV that the coupling takes from the gap in r²SCAN on this structure.", "The remaining notes are on the crystal's structure and ground state.", "Learned potentials relaxed some other structures of this formula and put them higher, and DFT didn't calculate them, so one may still be lower."]}, "run_times": {"this_property": ["HSE06 single point (28 atoms, 24 k-points): 29 s on 32 vCPUs (AMD EPYC).", "r²SCAN+SOC single point with band energies (28 atoms, 20 k-points, with a search for the band edges over many further k-points): 26 s on 16 vCPUs (AMD EPYC).", "Together these used 22 vCPU-minutes.", "Of these, the runs added for a study of the band edges with spin–orbit coupling (methods run: r²SCAN+SOC) used 6.9 vCPU-minutes.", "A calculation may also rest on runs that weren't added for it."]}}